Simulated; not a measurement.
{"formula": "BaSrSn", "space_group": "Pnma", "property": "Seebeck coefficient against doping and temperature", "of": {"carriers": "holes"}, "method": {"name": "Boltzmann equation at a constant relaxation time, on HSE06's bands with spin–orbit coupling, as our own script fitted them to its levels and r²SCAN's", "program": "The DFT code and BoltzTraP2 26.3.1", "known_error": "In our tests on 16 doped crystals with gaps under 1 eV in r²SCAN, it missed 66 measured coefficients by 20 μV/K in the median, and nine in ten by under 70. Our checks add no k-points between the lines that a note describes, so a value can occasionally be off by several times what they show, above all where many bands cross near an edge, as in a supercell."}, "notes": ["The undoped values hang on the gap, and the coefficient above all on the assumption that electrons and holes have the same relaxation time. At 300 K they hold only for a perfect crystal, since a real one's defects can outnumber so few carriers.", "Each mass is that of one parabolic band with as many holes and the same conductivity or Seebeck coefficient. Those are of the holes alone, and count the undoped crystal's own among them.", "The values without an axis are for grains of all orientations side by side.", "While one sign of carrier conducts, the coefficient depends on how the relaxation time changes with energy, and not on its length. The second set of values has scattering in proportion to the density of states, which in doped crystals missed measurements by more, nearly always falling short, and sometimes had the wrong sign.", "The highest power factor is sought among the dopings of 10¹⁷ to 10²¹ per cm³ that give the coefficient the carriers' own sign, and leave the Fermi level within 0.5 eV of the gap.", "Doping only moves the Fermi level in the static crystal's bands, which is crude at 10²¹ per cm³. Phonon drag and polarons are left out, and whether the crystal can be so doped or so heated isn't calculated."], "caution": "Some of these results are doubtful; see the notes after them.", "values": {"net_doping_per_cm3": [1e+18, 1e+19, 1e+20, 1e+21], "seebeck_coefficient_microvolt_per_K": {"300 K": [452, 259, 85, 8], "600 K": [66, 307, 145, 29], "900 K": [-67, 73, 184, 55]}, "seebeck_coefficient_with_scattering_by_density_of_states_microvolt_per_K": {"300 K": [392, 208, 60, -52], "600 K": [-45, 249, 103, -51], "900 K": [-83, 20, 129, -31]}, "seebeck_coefficient_by_axis_microvolt_per_K": {"a": {"300 K": [453, 259, 79, -1], "600 K": [205, 312, 136, 11], "900 K": [51, 165, 175, 31]}, "b": {"300 K": [430, 240, 88, 16], "600 K": [-99, 284, 155, 55], "900 K": [-180, -45, 195, 97]}, "c": {"300 K": [475, 284, 107, null], "600 K": [-117, 307, 173, 47], "900 K": [-176, -37, 205, 74]}}, "conductivity_over_relaxation_time_1e18_per_ohm_m_s": {"300 K": [0.075, 0.73, 6.3, 23], "600 K": [0.21, 0.63, 5.4, 22], "900 K": [1.1, 1.1, 4.3, 19]}, "conductivity_over_relaxation_time_by_axis_1e18_per_ohm_m_s": {"a": {"300 K": [0.16, 1.6, 13, 38], "600 K": [0.35, 1.3, 11, 35], "900 K": [1.5, 1.8, 8.2, 31]}, "b": {"300 K": [0.037, 0.35, 2.6, 13], "600 K": [0.13, 0.29, 2.4, 12], "900 K": [0.74, 0.66, 2.0, 11]}, "c": {"300 K": [0.028, 0.28, 3.0, null], "600 K": [0.15, 0.31, 2.9, 17], "900 K": [0.89, 0.79, 2.5, 15]}}, "undoped_seebeck_coefficient_microvolt_per_K": {"300 K": null, "600 K": -74, "900 K": -83}, "undoped_seebeck_coefficient_with_scattering_by_density_of_states_microvolt_per_K": {"300 K": null, "600 K": -150, "900 K": -93}, "undoped_seebeck_coefficient_by_axis_microvolt_per_K": {"a": {"300 K": 160, "600 K": 84, "900 K": 35}, "b": {"300 K": -259, "600 K": -223, "900 K": -193}, "c": {"300 K": -402, "600 K": -238, "900 K": -189}}, "undoped_conductivity_over_relaxation_time_1e18_per_ohm_m_s": {"300 K": 0.0029, "600 K": 0.21, "900 K": 1.1}, "undoped_conductivity_over_relaxation_time_by_axis_1e18_per_ohm_m_s": {"a": {"300 K": 0.0047, "600 K": 0.31, "900 K": 1.5}, "b": {"300 K": 0.002, "600 K": 0.14, "900 K": 0.76}, "c": {"300 K": 0.0022, "600 K": 0.17, "900 K": 0.91}}, "undoped_carriers_of_each_sign_per_cm3": {"300 K": 1.7e+16, "600 K": 1.4e+18, "900 K": 9.1e+18}, "fermi_level_below_the_valence_band_top_eV": {"300 K": [-0.07, -0.01, 0.09, 0.37], "600 K": [-0.16, -0.08, 0.07, 0.34], "900 K": [-0.18, -0.14, 0.02, 0.3]}, "conductivity_mass_in_electron_masses": {"300 K": [0.38, 0.39, 0.45, 1.2], "600 K": [0.46, 0.47, 0.53, 1.3], "900 K": [0.6, 0.61, 0.67, 1.5]}, "seebeck_mass_in_electron_masses": {"300 K": [0.73, 0.73, 0.64, null], "600 K": [0.67, 0.67, 0.63, 0.48], "900 K": [0.66, 0.66, 0.65, 0.63]}, "highest_power_factor_over_relaxation_time_1e10_W_per_m_K2_s": {"300 K": 6.3, "600 K": 12, "900 K": 15}, "doping_at_that_power_factor_per_cm3": {"300 K": 3e+19, "600 K": 7e+19, "900 K": 1e+20}, "seebeck_coefficient_at_that_power_factor_microvolt_per_K": {"300 K": 163, "600 K": 172, "900 K": 160}, "gap_of_these_bands_eV": 0.33}, "structure": {"cell": {"a": 8.239, "b": 5.645, "c": 10.618}, "sites": [["Ba", "4c", 0.1676, 0.25, 0.0782], ["Sr", "4c", 0.0168, 0.25, 0.6801], ["Sn", "4c", 0.2336, 0.25, 0.3985]], "relaxed_in": "r²SCAN", "starting_structure": "a calculated one from the Open Quantum Materials Database"}, "ground_state": {"method": "r²SCAN", "program": "dft", "energy_above_hull_meV_per_atom": 73, "magnetic_order": "none"}, "notes_on_the_results": {"notes": ["The bands are r²SCAN's, corrected by a fit to HSE06's own levels at 48 k-points. Near the edges the fit misses a point that is left out of it by about 5 meV, on average.", "The bands have a gap of 0.33 eV, against a gap of 0.32 eV in r²SCAN with spin–orbit coupling. HSE06 was made self-consistent on a thin k-mesh, which can widen a narrow gap by about 0.05 eV.", "Within 0.3 eV of their top, the valence bands have maxima at a point near k = (0, 0.11, 0) (2 valleys). Here k is in the reciprocal axes of the conventional cell. Valleys with a barrier of under 15 meV between them count as one. Where two bands cross, the interpolation can make the crossing look like a valley.", "The sums count the calculated bands' states within 1.2 eV of the band edges, with BoltzTraP2's limit on the Fermi function's argument (fd._FD_XMAX) set to 60. For the second set, our script finds the mean squared velocity at each energy in bins of 0.005 meV, on up to eight randomly shifted k-meshes.", "BoltzTraP2 interpolated the bands from 693 k-points that symmetry leaves distinct, and misses further points near the edges by about 5 meV. The crystal's lattice planes lie up to 10.6 Å apart, so each k-point near a band edge was put on a line of 12 across the zone, at right angles to those planes. As a check, the sums were repeated with lines of half as many, and with a Fourier series that is smoother from one line to the next, each time with other random shifts. That changes the given tables of Seebeck coefficients and conductivities by 5% or less, with a coefficient's size taken as at least 86 μV/K and at most 500. Any that it changes by over 5%, or doesn't give, is null, as is an axis's coefficient wherever its conductivity is. So is any mass or power factor that rests on one, or itself changes by over 10%, or whose best doping isn't settled. A Seebeck mass is also null where the coefficient is under 10 μV/K in size.", "The undoped crystal's own electrons and holes change the coefficient by 10 μV/K or more up to 10¹⁹ per cm³ at 600 K and up to 10¹⁹ at 900 K, and the second set's often at heavier doping and lower temperature too. Those values, of which some even have their sign reversed, hang on the gap, and on giving electrons and holes the same relaxation time.", "The remaining notes are on the crystal's structure and ground state.", "The crystal lies 73 meV per atom above another structure of this formula, one built by analogy with a form of BaCaSn, in space group Pnma too but with its atoms arranged differently.", "In r²SCAN, a gap as narrow as this crystal's is often half the real one, or less."]}, "run_times": {"this_property": ["r²SCAN+SOC single point with band energies, 9 runs (12 atoms, 54 k-points): from 11 s (bands at 6 k-points) to 63 s (bands at 88 k-points) on 16 vCPUs (AMD EPYC), summing to 5.0 min.", "Gaussian-process model of a hybrid's correction to the bands, 4 runs: 1 to 2 s each on 4 vCPUs (Intel Xeon), summing to 6 s.", "HSE06+SOC single point with band energies, 4 runs (12 atoms, 12 k-points, light settings): from 58 s (bands at 9 k-points) to 1.7 min (bands at 12 k-points) on 32 vCPUs, summing to 5.2 min.", "r²SCAN+SOC single point with band energies, 5 runs (12 atoms, 54 k-points): from 97 s to 9.8 min (both of those: bands at 86 k-points) on 16 vCPUs (Intel Xeon), summing to 21 min.", "BoltzTraP2, band interpolation and Boltzmann transport, 3 runs (12 atoms, 16 bands): from 16 s to 18 s (both of those: 693 irreducible k-points) on 4 vCPUs, summing to 51 s.", "BoltzTraP2, band interpolation and search for valleys (12 atoms, 16 bands, 270 irreducible k-points): 4 s on 4 vCPUs (Intel Xeon).", "Together these used 9.7 vCPU-hours."]}}